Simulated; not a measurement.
{"material": "amorphous Nb₄₈Hf₃₀Ta₁₄Ti₈ oxide", "family": "optical oxide films and glasses", "design": {"base": "Nb", "second": "Ti", "second_percent": 8, "third": "Ta", "third_percent": 14, "fourth": "Hf", "fourth_percent": 30}, "nominal_atomic_percent": {"Hf": 9.06, "Nb": 14.5, "O": 69.79, "Ta": 4.23, "Ti": 2.42}, "method": "One cell of this glass, which learned potentials quenched from the melt and DFT then relaxed. One cell's values scatter about the glass's. Springs kept the hot anions from pairing. So fast a quench leaves more disorder than a real glass has, and the composition may really crystallise or unmix. VASP then calculated the cells in r²SCAN+rVV10 at one k-point, without spin. A cell counts as relaxed if no force is over 0.15 eV/Å. A learned potential proposes how the ions follow a strain or a field, and directions in which it slides are pinned. That can leave one cell's modulus a fifth too high. The moduli are Voigt's averages, an upper bound. Neighbours are counted within 1.32 times the cation's usual distance to its three nearest anions, and their means are over the cations. The mean bond length averages each kind of bond's median. The formation energy is from the elements' crystals and molecules, whose runs had their own cutoff and k-meshes, with no correction. The electrons' responses are plain r²SCAN's. The spectrum is of independent electrons on a finer mesh, with the empty bands raised by HSE06's shift. Tauc's line is fitted where α is 30,000 to 200,000 per cm, and no gap is given where it ends well below the cells' lowest transitions. The index is at 633 nm, from ε∞ in a finite field, with that spectrum's dispersion.", "check_against_measurements": {"summary": "Against measurements on dense films and bulk glasses of oxides and oxynitrides, this method's mean error, and its root-mean-square error in a change, were: density 1% low and 5% (45 cases); Young's modulus 18% low and 21% (29 cases); index 1% high and 3% (34 cases); dielectric constant κ 3% low and 37% (76 cases); Tauc gap 13% low and 23% (31 cases, and 1 with no value). Over amorphous materials of all sorts, they were 1% high and 2% for 50 bond lengths, and 1% high and 13% for 53 coordination numbers. No formation energy or thermal conductivity was compared.", "properties": {"density": {"bar": "met", "least_change_taken_as_resolved": "12%"}, "Young's modulus": {"bar": "missed, with an error in a change of 21% (23% among films), against a bar of 11% and 64% for predicting no change", "least_change_taken_as_resolved": "26%"}, "refractive index": {"bar": "missed, with an error in a change of 4.1% among films, against a bar of 3.5% and 19% for predicting no change", "least_change_taken_as_resolved": "7%"}, "dielectric constant κ": {"bar": "missed, with an error in a change of 37% (45% among films), against a bar of 15% and 90% for predicting no change", "least_change_taken_as_resolved": "57%"}, "Tauc gap": {"bar": "missed, with an error in a change of 23%, against a bar of 9% and 39% for predicting no change", "least_change_taken_as_resolved": "26%"}, "mean bond length": {"bar": "missed, with an error in a change of 2.7% among films, against a bar of 2% and 22% for predicting no change", "least_change_taken_as_resolved": "4%"}, "mean coordination number": {"bar": "missed, with an error in a change of 13% (15% among films), against a bar of 10% and 69% for predicting no change", "least_change_taken_as_resolved": "17%"}}}, "atoms_in_the_cell": {"Hf": 9, "Nb": 14, "O": 67, "Ta": 4, "Ti": 2}, "density_g_per_cm3": 6.122, "youngs_modulus_gpa": 84.857, "mean_coordination": 5.828, "mean_bond_length_angstrom": 2.016, "formation_energy_ev_per_atom": -3.13, "bulk_modulus_gpa": 48.231, "shear_modulus_gpa": 35.159, "failures": [], "structure_from_the_learned_potential": {"cubic_cell_side_angstrom": 10.943, "positions_angstrom": {"Hf": [[1.819, 1.877, 7.232], [1.069, 8.158, 4.723], [8.063, 7.337, 8.168], [10.036, 3.77, 0.714], [0.941, 0.409, 4.548], [4.288, 2.915, 9.228], [5.724, 1.311, 3.155], [9.018, 2.91, 4.298], [0.532, 9.733, 8.067]], "Nb": [[1.925, 6.118, 6.616], [2.965, 0.138, 9.712], [3.39, 3.545, 4.548], [8.063, 1.265, 0.323], [2.633, 2.914, 1.5], [7.9, 6.708, 1.354], [5.823, 8.722, 10.326], [0.117, 0.252, 0.781], [6.514, 2.439, 6.166], [6.623, 8.589, 5.222], [5.966, 3.877, 0.691], [10.189, 7.906, 10.506], [9.638, 9.333, 3.097], [1.03, 4.75, 9.477]], "O": [[3.496, 8.488, 1.911], [10.67, 9.857, 10.284], [4.689, 10.207, 10.296], [1.253, 0.64, 8.942], [4.904, 4.853, 9.14], [6.767, 0.603, 6.804], [2.227, 1.917, 5.163], [7.947, 9.327, 3.936], [0.484, 5.228, 7.527], [2.3, 3.414, 8.76], [9.165, 8.298, 1.326], [6.02, 7.418, 8.747], [2.985, 7.483, 4.59], [9.815, 4.365, 5.427], [9.742, 10.801, 7.637], [10.278, 1.505, 4.609], [0.07, 2.621, 7.245], [8.04, 3.177, 0.454], [7.365, 1.621, 4.32], [7.783, 8.978, 6.86], [7.506, 6.079, 3.059], [5.014, 10.449, 3.378], [2.691, 4.254, 6.136], [5.418, 2.995, 7.484], [1.158, 4.13, 0.382], [10.254, 3.971, 9.425], [4.03, 4.008, 0.532], [1.226, 8.084, 6.788], [2.295, 9.806, 4.124], [8.298, 2.764, 6.906], [1.279, 10.929, 6.541], [10.108, 1.739, 0.033], [3.867, 6.61, 6.921], [7.319, 9.452, 9.346], [0.951, 6.14, 5.102], [9.712, 3.29, 2.552], [2.271, 9.257, 9.26], [6.109, 3.325, 2.389], [10.538, 7.763, 3.336], [5.62, 7.62, 3.838], [7.08, 4.097, 5.075], [5.059, 9.311, 5.661], [4.938, 2.32, 4.92], [0.98, 7.963, 0.708], [6.57, 5.643, 0.458], [2.374, 6.128, 8.879], [4.088, 7.636, 10.347], [9.372, 5.626, 1.062], [6.516, 8.287, 0.985], [0.24, 10.529, 2.597], [2.295, 4.017, 3.065], [8.389, 7.16, 10.183], [5.884, 2.497, 10.34], [9.138, 10.887, 1.387], [3.673, 1.171, 8.219], [3.21, 1.752, 10.731], [8.617, 5.543, 7.768], [2.037, 10.466, 0.52], [9.942, 8.251, 8.532], [6.654, 0.801, 1.407], [4.652, 4.953, 4.334], [3.808, 2.025, 2.628], [10.581, 9.706, 4.846], [6.864, 6.787, 5.932], [7.876, 0.931, 9.467], [0.128, 6.385, 10.004], [1.181, 1.738, 1.6]], "Ta": [[7.964, 10.677, 7.948], [4.263, 6.488, 8.728], [3.99, 8.837, 3.701], [9.71, 4.039, 7.234]], "Ti": [[6.347, 5.662, 4.496], [2.536, 8.623, 0.349]]}}, "structure_relaxed_by_dft": {"cubic_cell_side_angstrom": 10.918, "positions_angstrom": {"Hf": [[1.837, 1.846, 7.224], [1.006, 8.124, 4.717], [8.068, 7.315, 8.154], [10.024, 3.797, 0.686], [0.922, 0.413, 4.527], [4.308, 2.887, 9.216], [5.692, 1.306, 3.145], [8.967, 2.924, 4.267], [0.538, 9.681, 8.039]], "Nb": [[1.994, 6.103, 6.546], [2.958, 0.115, 9.705], [3.374, 3.518, 4.485], [7.994, 1.323, 0.283], [2.598, 2.933, 1.461], [7.894, 6.721, 1.38], [5.832, 8.703, 10.316], [0.081, 0.263, 0.774], [6.498, 2.416, 6.15], [6.56, 8.589, 5.254], [5.976, 3.887, 0.678], [10.177, 7.876, 10.51], [9.559, 9.323, 3.116], [1.049, 4.746, 9.395]], "O": [[3.506, 8.423, 1.923], [10.639, 9.817, 10.268], [4.676, 10.174, 10.285], [1.256, 0.62, 8.924], [4.974, 4.82, 9.17], [6.739, 0.57, 6.749], [2.218, 1.913, 5.146], [7.872, 9.322, 3.943], [0.517, 5.207, 7.483], [2.335, 3.397, 8.72], [9.141, 8.329, 1.336], [6.041, 7.407, 8.739], [2.954, 7.445, 4.663], [9.809, 4.352, 5.396], [9.743, 10.753, 7.597], [10.242, 1.519, 4.566], [0.089, 2.609, 7.248], [8.018, 3.245, 0.405], [7.335, 1.613, 4.295], [7.76, 8.941, 6.852], [7.515, 6.07, 3.082], [4.988, 10.408, 3.427], [2.71, 4.264, 6.087], [5.383, 2.986, 7.455], [1.18, 4.111, 0.349], [10.225, 3.995, 9.396], [4.034, 3.975, 0.512], [1.202, 8.075, 6.769], [2.246, 9.755, 4.082], [8.278, 2.744, 6.895], [1.277, 10.892, 6.514], [10.067, 1.766, 0.015], [3.939, 6.579, 6.898], [7.31, 9.465, 9.335], [0.93, 6.113, 5.085], [9.641, 3.292, 2.506], [2.262, 9.202, 9.262], [6.113, 3.341, 2.376], [10.4, 7.715, 3.397], [5.585, 7.597, 3.872], [7.067, 4.078, 5.061], [4.988, 9.272, 5.728], [4.923, 2.309, 4.904], [0.952, 7.965, 0.791], [6.561, 5.666, 0.494], [2.419, 6.086, 8.813], [4.104, 7.604, 10.327], [9.402, 5.684, 1.038], [6.511, 8.279, 1.018], [0.2, 10.493, 2.579], [2.264, 4.037, 3.016], [8.363, 7.177, 10.173], [5.903, 2.437, 10.338], [9.089, 0.005, 1.356], [3.682, 1.138, 8.209], [3.188, 1.739, 10.716], [8.615, 5.518, 7.756], [2.035, 10.421, 0.532], [9.93, 8.212, 8.517], [6.625, 0.811, 1.408], [4.647, 4.912, 4.281], [3.789, 2.069, 2.64], [10.53, 9.7, 4.839], [6.852, 6.766, 5.928], [7.888, 0.965, 9.397], [0.21, 6.397, 9.97], [1.166, 1.725, 1.59]], "Ta": [[7.959, 10.657, 7.911], [4.306, 6.449, 8.717], [3.944, 8.8, 3.72], [9.703, 4.021, 7.206]], "Ti": [[6.334, 5.652, 4.5], [2.516, 8.582, 0.375]]}}, "run_times": ["melt and quench on the learned potential PET-MAD-S 1.6 (with VASP's single points, to correct its pressure), 6 runs (96 to 103 atoms): 5,033 to 9,786 s each on 4 vCPUs (AMD EPYC).", "r²SCAN+rVV10 relaxation in VASP, 6 runs (96 to 103 atoms): 759 to 3,354 s each on 16 vCPUs (AMD EPYC, Intel Xeon).", "r²SCAN response to a field in VASP, 4 runs (96 to 103 atoms): 2,260 to 4,670 s each on 16 vCPUs (AMD EPYC, Intel Xeon).", "r²SCAN+rVV10 force constants in VASP, 4 runs (96 to 103 atoms): 520 to 2,391 s each on 16 vCPUs (AMD EPYC, Intel Xeon).", "r²SCAN+rVV10 elastic constants in VASP, 5 runs (96 to 103 atoms): 941 to 2,100 s each on 16 vCPUs (AMD EPYC, Intel Xeon).", "HSE06 levels in VASP, 4 runs (96 to 103 atoms): 150 to 534 s each on 16 vCPUs (AMD EPYC, Intel Xeon).", "r²SCAN optical spectrum in VASP, 4 runs (96 to 103 atoms): 590 to 1,014 s each on 16 vCPUs (AMD EPYC).", "r²SCAN response to a field in VASP (again, by damped steps, as the Born charges had missed their sum rule) (103 atoms): 6,257 s on 16 vCPUs (AMD EPYC).", "r²SCAN+rVV10 elastic constants in VASP, with no result: 2,054 s on 16 vCPUs (AMD EPYC)."]}